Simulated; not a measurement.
{"formula": "Cu1.9P0.1O", "space_group": "Pn-3m", "property": "random alloy", "of": {"alloy": "(Cu1-xPx)2O", "x": 0.05}, "method": {"name": "r²SCAN on a special quasirandom cell of 60 atoms, at 0 K and without the entropy of mixing; the gap is HSE06's without spin–orbit coupling, from that cell's highest filled level to its lowest empty one", "program": "The DFT code, and icet 4.0 for the arrangement", "known_error": "In our tests on 80 compounds of Cu or Ag, HSE06 missed the measured gap by 0.35 eV on average, and was usually too narrow."}, "notes": ["The gap is that of one small arrangement, whose outermost levels may lie on a few atoms, so it can differ in a larger cell.", "In our tests two codes' mixing energies differed by up to 1.3 meV per atom, which here would be 0.04 eV in the interaction parameter.", "Neither end member was found to have moments, and the cell was calculated without spin.", "The cell holds only 2 P atoms, so it is a rough stand-in for a random alloy.", "The distances are means over each shared site's 2 nearest atoms in the structure that is given, and leave out any bond that the cell has formed since.", "The formation energy is relative to fcc Cu, black P (measured enthalpies usually start from red P or else from white P, which lies higher) and O₂ molecules.", "r²SCAN binds monovalent Cu in oxides too weakly against divalent Cu and the metal, by about 0.1 eV for each Cu atom in our test against measurement. So it makes Cu₂O unstable against CuO and Cu, though the real one is stable."], "caution": "Some of these results are doubtful; see the notes after them.", "values": {"band_gap_eV": 0.57, "mixing_energy_meV_per_atom": -1.0, "interaction_parameter_eV_per_shared_site": -0.032, "formation_energy_eV_per_atom": -0.446, "density_g_per_cm3": 6.04, "volume_Å3_per_atom": 12.82, "volume_above_vegards_law_percent": 0.1, "mean_lengths_of_the_given_structures_bonds_Å": {"Cu–O": 1.85, "P–O": 2.09}}, "structure": {"origin_choice": 2, "cell": {"a": 4.255}, "sites": [[{"Cu": 0.95, "P": 0.05}, "4b", 0, 0, 0], ["O", "2a", 0.25, 0.25, 0.25]], "relaxed_in": "r²SCAN", "starting_structure": "one between the relaxed Cu2O and P2O, both begun in the structure of Cu2O, which is a measured one from the Crystallography Open Database"}, "ground_state": {"method": "r²SCAN", "program": "dft", "energy_above_hull_meV_per_atom": 224}, "notes_on_the_results": {"notes": ["The cell didn't keep the structure that is given, since its atoms moved up to 1.1 Å from their sites, so its values are those of a distorted form.", "By a learned potential, P2O would distort in this structure and gain 894 meV per atom. Its energy and volume leave that out, while the alloy's cell was free to distort, so the mixing energy may be too low, and the departure from Vegard's law may be the distortion's.", "Among measured and predicted phases the hull is of CuO (C2/c), Cu and Cu3(PO4)2 (P-1), and lies 225 meV per atom below the end members in this structure, from which the mixing energy is taken.", "The structure is the supercell's average, in Cu2O's symmetry, and the atoms lie up to 1.09 Å from its sites. A learned potential took the relaxation's first steps, and DFT finished it."]}, "run_times": {"this_property": ["r²SCAN single point, 3 runs (6 atoms): from 3 s (432 k-points) to 4 s (108 k-points, spin-polarised) on 4 vCPUs (AMD EPYC), summing to 10 s.", "r²SCAN relaxation (6 atoms, 256 k-points, 5 steps): 7 s on 4 vCPUs (AMD EPYC).", "r²SCAN single point with band energies, 2 runs (6 atoms, 250 k-points): 6 s (bands at 2 k-points) and 8 s (bands at 78 k-points) on 4 vCPUs (AMD EPYC).", "The learned potential PET-MAD, first guess at the structure, which DFT may not use (6 atoms): 15 s on 4 vCPUs (AMD EPYC).", "r²SCAN single point, 5 runs (6 atoms): from 4 s (108 k-points, spin-polarised) to 6 s (500 k-points, spin-polarised, light settings) on 4 vCPUs (AMD EPYC), summing to 26 s.", "r²SCAN single point (60 atoms, 140 k-points): 3.2 min on 16 vCPUs (AMD EPYC).", "r²SCAN relaxation, 3 runs (6 atoms): from 6 s (256 k-points, 2 steps) to 9 s (500 k-points, 8 steps) on 4 vCPUs (AMD EPYC), summing to 23 s.", "r²SCAN relaxation (60 atoms, 60 k-points, 7 steps): 6.3 min on 16 vCPUs (AMD EPYC).", "r²SCAN single point with band energies (6 atoms, 500 k-points, bands at 118 k-points): 6 s on 4 vCPUs (AMD EPYC).", "r²SCAN single point with band energies, 2 runs (60 atoms, 36 k-points): 2.4 min (bands at 53 k-points) and 4.2 min (bands at 125 k-points) on 16 vCPUs (AMD EPYC).", "The learned potential PET-MAD, relaxations of the shaken end members, with the choice of their supercell (60 atoms): 3.4 min on 4 vCPUs (AMD EPYC).", "icet and the learned potential PET-MAD, search for a special quasirandom structure, and its relaxation to start DFT from (60 atoms): 55 s on 4 vCPUs (Intel Xeon).", "HSE06 single point with band energies, 2 runs (60 atoms, 8 k-points): 2.1 min (bands at 2 k-points) and 3.6 min (bands at 7 k-points) on 32 vCPUs (AMD EPYC).", "HSE06 single point (60 atoms, 8 k-points): 83 s on 32 vCPUs (AMD EPYC).", "Together these used 8.5 vCPU-hours.", "Its runs, timed or not, include those on its pure end members."]}}